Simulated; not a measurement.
{"formula": "YIn(PO4)2", "space_group": "I-4m2", "property": "lattice thermal conductivity", "of": {"temperature_K": 600}, "method": {"name": "the phonons' Boltzmann equation with three-phonon, four-phonon and isotope scattering, and wave-like tunnelling between branches, on forces from r²SCAN", "program": "The DFT code, phono3py 4.13 and FourPhonon 1.3, with our own scripts for the force constants", "known_error": "In our test of r²SCAN near 300 K on 44 crystals that are bonded in three dimensions, it lay typically 13% above single crystals' measured values and 50% above polycrystals', and one in ten was off by a factor of 2."}, "notes": ["The crystal is taken as perfectly ordered, and any mixing of its elements on one kind of site, as in a solid solution, would usually lower the conductivity, and greatly if their masses differ widely.", "The conductivity is a mean over directions, for the perfect lattice as it is at 0 K, whether or not that survives to this temperature.", "The force constants were fitted to the forces in 118 randomly displaced supercells, with Born charges found by perturbation theory with r²SCAN.", "The strongest bonds set the cubic forces' share, which says little of a loosely held atom.", "The carriers' medians are weighted by the heat that each mode carries, and that of the free path needn't be the product of the other two. These medians follow whichever modes still carry the heat, so more scattering can raise them.", "Branches are counted from the lowest at each wavevector.", "The phonons' mesh has 686 wavevectors, and a listed mode's share of the heat is that of all its equivalent wavevectors together. The modes nearest Γ also stand for the longer waves that the mesh misses, so their shares, and those of the lowest frequencies, depend on the mesh.", "Tunnelling between branches is in the conductivity, and is left out of the shares of the heat and of the medians.", "An element's sites are numbered in the order in which the structure lists them.", "Wavevectors q are in the reciprocal axes of the conventional cell.", "The remaining notes are on the crystal's structure and ground state.", "The gap in r²SCAN is typically 20 to 30% too narrow, by our tests."], "structure": {"cell": {"a": 6.817, "c": 5.949}, "sites": [["Y", "2a", 0, 0, 0], ["In", "2c", 0, 0.5, 0.25], ["P", "2b", 0, 0, 0.5], ["P", "2d", 0, 0.5, 0.75], ["O", "8i", 0.1774, 0, 0.6614], ["O", "8i", 0.3258, 0, 0.085]], "relaxed_in": "r²SCAN", "starting_structure": "a calculated one, made by putting other elements into a structure from the Materials Project or the Crystallography Open Database and relaxing it with the learned potential PET-OMat"}, "values": {"conductivity_W_per_m_K": 3.7, "conductivity_by_axis_W_per_m_K": {"a": 3.3, "b": 3.3, "c": 4.4}, "isotopically_pure_conductivity_W_per_m_K": 3.7, "conductivity_in_100_nm_grains_W_per_m_K": 3.1, "conductivity_by_axis_within_one_100_nm_grain_W_per_m_K": {"a": 2.8, "b": 2.8, "c": 3.7}, "frequency_below_which_heat_is_carried_in_100_nm_grains_cm-1": {"50%": 92, "90%": 347}, "percent_of_heat_by_the_lowest_three_branches_in_100_nm_grains": 69, "lattice_thermal_diffusivity_mm2_per_s": 1.2, "isochoric_heat_capacity_MJ_per_m3_K": 3.13, "heat_carriers": {"median_free_path_nm": 11, "median_speed_km_per_s": 3.5, "median_lifetime_ps": 2.9, "percent_of_heat_capacity_that_carries_half_the_heat": 1.1}, "frequency_below_which_heat_is_carried_cm-1": {"50%": 84, "90%": 268}, "percent_of_heat_by_frequency_cm-1": {"0 to 100": 65, "100 to 200": 21, "200 to 300": 5, "300 to 400": 3, "400 to 500": 0, "500 to 600": 1, "over 600": 5}, "percent_of_heat_by_branch": {"1": 33, "2": 21, "3": 21, "4": 2, "5": 2, "6": 2, "7 to 36": 19}, "modes_that_carry_the_most_heat": [{"branch": 3, "at": "q = (1/7, 0, 1/7)", "equivalent_wavevectors": 8, "frequency_cm-1": 84, "speed_km_per_s": 7.7, "lifetime_ps": 4.7, "percent_of_heat": 5.0}, {"branch": 1, "at": "q = (1/7, 0, 0)", "equivalent_wavevectors": 4, "frequency_cm-1": 15, "speed_km_per_s": 2.1, "lifetime_ps": 100, "percent_of_heat": 4.0}, {"branch": 1, "at": "q = (1/7, 0, 1/7)", "equivalent_wavevectors": 8, "frequency_cm-1": 35, "speed_km_per_s": 3.5, "lifetime_ps": 14, "percent_of_heat": 3.2}, {"branch": 2, "at": "q = (1/7, 0, 0)", "equivalent_wavevectors": 4, "frequency_cm-1": 28, "speed_km_per_s": 4.0, "lifetime_ps": 20, "percent_of_heat": 3.1}, {"branch": 3, "at": "q = (1/7, 1/7, 1/7)", "equivalent_wavevectors": 8, "frequency_cm-1": 92, "speed_km_per_s": 7.2, "lifetime_ps": 3.8, "percent_of_heat": 3.1}, {"branch": 3, "at": "q = (0, 0, 1/7)", "equivalent_wavevectors": 2, "frequency_cm-1": 72, "speed_km_per_s": 8.7, "lifetime_ps": 6.5, "percent_of_heat": 2.8}, {"branch": 3, "at": "q = (1/7, 0, 0)", "equivalent_wavevectors": 4, "frequency_cm-1": 51, "speed_km_per_s": 7.0, "lifetime_ps": 5.7, "percent_of_heat": 2.7}, {"branch": 1, "at": "q = (2/7, 1/7, 0)", "equivalent_wavevectors": 8, "frequency_cm-1": 57, "speed_km_per_s": 5.8, "lifetime_ps": 4.2, "percent_of_heat": 1.9}], "heat_capacity_weighted_anharmonic_linewidth_percent_of_frequency": 3.3, "cubic_forces_at_classical_thermal_displacements_percent_of_harmonic": 18, "four_phonon_percent_of_heat_carrying_phonons_scattering": 14, "tunnelling_percent_of_conductivity": 15}, "ground_state": {"method": "r²SCAN", "program": "dft", "energy_above_hull_meV_per_atom": 28, "magnetic_order": "none"}, "notes_on_the_results": {"notes": ["The conductivity would be 19% higher without four-phonon scattering, and unchanged in the relaxation-time approximation.", "Our own correction for the longest sound waves, which phono3py's mesh samples poorly, gives 11% of the conductivity.", "The grains' walls are taken to scatter every phonon. The conductivity in grains includes 0.54 W/(m K) of tunnelling, which was calculated again with the walls' scattering added to the modes' widths. The values by axis within one grain include tunnelling.", "Tunnelling isn't calculated again for the mean values without four-phonon scattering and with one isotope of each element, but is held at 0.54 W/(m K).", "By the fitted force constants, the lowest optical mode at Γ is 109 cm⁻¹, moving the atoms mostly perpendicular to c, with 100% of its kinetic energy on O (55% on O2 and 45% on O1); and the lowest mode of the waves that double the cell, at the zone-boundary point q = (0, 0, 1), is 69 cm⁻¹, moving the atoms mostly perpendicular to c, with 42% of its kinetic energy on In, 25% on Y, 22% on O (13% on O2) and 11% on P. A mode can be low because its atoms are heavy, so these shares needn't show which atom is held most loosely.", "A separate calculation of its harmonic spectrum, by frozen waves, found no imaginary mode at its own wavevectors."]}, "run_times": {"this_property": ["Drawing of randomly displaced supercells: 2 s on 4 vCPUs (AMD EPYC).", "r²SCAN single point, 72 runs: from 12 s (36 atoms, 2×2×2 k-mesh) to 23 s (60 atoms, 6 k-points) on 4 vCPUs (AMD EPYC), summing to 20 min.", "r²SCAN single point, 50 runs: from 5 s (60 atoms, 2×2×2 k-mesh) to 14 s (60 atoms, 12 k-points) on 16 vCPUs (AMD EPYC), summing to 7.2 min.", "r²SCAN DFPT permittivity and Born charges with their ground state (12 atoms, 4×4×4 k-mesh, further k-points of its own for the field's response): 15 s on 16 vCPUs (AMD EPYC).", "phono3py and FourPhonon, phonon Boltzmann transport with three-phonon scattering and randomly sampled four-phonon processes, after a fit of force constants to given forces (12 atoms, 686 three-phonon q-points): 4.3 min on 16 vCPUs (AMD EPYC).", "Together these used 4.5 vCPU-hours."]}}